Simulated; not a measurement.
{"formula": "VAu2", "space_group": "I4/mmm", "property": "relaxed structure and ground state", "method": {"name": "LAK", "program": "VASP 6.6.1", "in_general": "The crystal is relaxed with density functional theory in VASP, a plane-wave PAW code, using LAK, a meta-GGA functional, with spin. DFT starts from a learned potential's guess (PET-MAD or PET-OMat) where that lies near the starting structure, and from the starting structure too where the guess goes far. A few collinear magnetic orders are tried wherever a moment survives, and the relaxation keeps the starting symmetry unless such an order lowers it. All this is at 0 K, for perfectly ordered crystals, without zero-point energy, spin–orbit coupling, a Hubbard U or long-range dispersion forces. VASP gives the energies, forces and stresses, and our own optimiser moves the atoms and the cell, with the stress corrected for the finite cutoff.", "caveats": ["It is sometimes given in Amm2, a subgroup of this structure's Cmcm."]}, "values": {"volume_Å3_per_atom": 18.02, "density_g_per_cm3": 13.67, "formation_energy_eV_per_atom": -0.116, "band_gap_eV": 0.0, "magnetic_order": "antiferromagnetic", "net_spin_moment_μB_per_formula_unit": 0.0, "largest_atomic_spin_moment_μB": 2.39}, "structure": {"cell": {"a": 3.488, "c": 8.883}, "sites": [["V", "2a", 0, 0, 0], ["Au", "4e", 0, 0, 0.34]], "relaxed_in": "LAK", "starting_structure": "a measured one from the Crystallography Open Database", "before_relaxation": {"space_group": "Cmcm", "cell": {"a": 8.482, "b": 4.81, "c": 4.684}, "sites": [["V", "4c", 0, 0.22, 0.25], ["Au", "8g", 0.17, 0.72, 0.25]]}}, "measured": ["Measured at an unlisted temperature, in space group Cmcm: a = 8.482 Å, b = 4.810 Å and c = 4.684 Å (Zeitschrift für Metallkunde 53, 433, 1962; COD 1510476). The relaxed volume is 13.1% larger. The relaxed crystal is more symmetric than the measured one: its cell's shape differs by strains of up to 1.6%, and its atoms are displaced by up to 0.17 Å. The measured crystal has twice as many atoms in its primitive cell."], "notes_on_the_results": {"notes": ["Relaxed VAu₂: space group I4/mmm, 3 atoms in the primitive cell, 18.02 Å³ per atom, 13.67 g/cm³", "The crystal began in space group Cmcm with 6 atoms in the primitive cell, and ended within 0.03 Å of this higher symmetry.", "Neighbours: V has 10 Au (8 at 2.85 and 2 at 3.02 Å). Au has 5 Au (1 at 2.84 and 4 at 2.94 Å) and 5 V (4 at 2.85 and 1 at 3.02 Å). The shortest V–V distance is 3.49 Å.", "DFT ends in this structure both from the starting structure and from a learned potential's guess.", "Formation energy: −0.116 eV per atom, from bcc V (space group Im-3m, antiferromagnetic in LAK, unlike the real metal) and fcc Au (space group Fm-3m).", "Magnetism: antiferromagnetic, with no net moment. Spins are opposed in half of the V–V pairs at 3.49 Å and in all at 4.93 Å. The spins form alternating (101) layers, 3.2 Å apart. The moments within atomic spheres, whose radii are about 0.4 of each atom's shortest bond and so grow with it, are V ±2.39 μB.", "This is the lowest state found from ten collinear starts. On the structure relaxed from parallel spins, rougher runs with fewer k-points give the states these energies in meV per V, by the share of V–V pairs that are opposed: half at 3.47 Å, half at 4.91 Å and 1/4 at 5.14 Å, −78; this order (half at 3.47 Å, all at 4.91 Å and half at 5.14 Å), −76; half at 3.47 Å, half at 4.91 Å and half at 5.14 Å, −64; half at 3.47 Å, half at 4.91 Å and 3/4 at 5.14 Å, −44; all at 3.47 Å, none at 4.91 Å and half at 5.14 Å, −11.4; parallel, 0. With each relaxed and with the full k-points, this state lies 78 meV per V below parallel spins. The order that is lowest in the list ends 6.2 meV per V above this one. The list leaves out further states, from −68 up.", "This order strains the crystal by up to 2.0%, which is averaged out in the structure above.", "Band gap (LAK): none, so it is a metal. The density of states at the Fermi level, averaged over about 0.1 eV, is 0.32 per eV per atom."]}, "run_times": {"this_calculation": ["VASP, LAK single point, 7 runs (6 atoms, light settings): from 4.4 min (72 k-points, spin-polarised) to 8.7 min (288 k-points, spin-polarised) on 4 vCPUs (AMD EPYC), summing to 49 min.", "VASP, LAK single point, 9 runs (spin-polarised): from 6.5 min to 95 min (both of those: 12 atoms, 120 k-points, light settings) on 16 vCPUs, summing to 3.6 h.", "The learned potential PET-OMat, finite-difference Hessian to precondition DFT's relaxation, 12 runs: from 7 s (6 atoms) to 11 s (12 atoms) on 4 vCPUs, summing to 1.8 min.", "VASP, LAK relaxation, 6 runs (spin-polarised): from 5.9 min (6 atoms, 200 k-points, 4 steps) to 47 min (12 atoms, 96 k-points, 7 steps) on 16 vCPUs, summing to 1.8 h.", "VASP, LAK relaxation, 6 runs (spin-polarised): from 31 min (12 atoms, 108 k-points, 5 steps) to 2.5 h (24 atoms, 128 k-points, 4 steps) on 32 vCPUs, summing to 6.8 h.", "VASP, LAK single point with band energies (6 atoms, 440 k-points, bands at 621 k-points, spin-polarised): 23 min on 32 vCPUs (Intel Xeon).", "Together these used 320 vCPU-hours."]}}